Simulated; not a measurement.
{"formula": "RhGeS3", "space_group": "P2_1/m", "property": "Bader charges", "method": {"name": "r²SCAN+rVV10, with Bader's analysis of the density", "program": "our DFT code", "known_error": "In our tests on over 100 crystals, our DFT code's and VASP's mean charges of an element differed by 0.01 e in the median, and by about 0.3 e at most, in perchlorates, where our DFT code's match a calculation with all the electrons."}, "notes": ["Sites are numbered by element in the order of the structure's list, and are given only where an element's atoms differ by 0.05 e or more.", "A Bader charge is not an oxidation state: in a salt it's usually smaller, and in an alloy it also counts how the atoms share the space.", "Our own script averages the atoms' charges, and gives any maximum of the density on a bond between two like atoms of a non-metal or metalloid to those atoms.", "Electrons between the atoms, as in an electride, count as an atom's unless the density has a maximum there."], "values": {"mean_charges_e": {"Rh": 0.6, "Ge": 1.1, "S": -0.56}, "charges_of_unlike_sites_e": {"S1": -0.51, "S2": -0.63, "S3": -0.56}, "mean_basin_volumes_Å3": {"Rh": 13.8, "Ge": 13.4, "S": 21.5}}, "structure": {"cell": {"a": 6.081, "b": 3.501, "c": 8.617, "beta": 90.69}, "sites": [["Rh", "2e", 0.0794, 0.25, 0.1722], ["Ge", "2e", 0.4161, 0.25, 0.8002], ["S", "2e", 0.0765, 0.25, 0.6804], ["S", "2e", 0.4049, 0.25, 0.3276], ["S", "2e", 0.7796, 0.25, 0.9883]], "relaxed_in": "r²SCAN+rVV10", "starting_structure": "a calculated one from the Alexandria database"}, "ground_state": {"method": "r²SCAN+rVV10", "program": "our DFT code", "energy_above_hull_meV_per_atom": 71, "magnetic_order": "none"}, "run_times": {"this_property": ["Our DFT code, r²SCAN+rVV10 single point with Bader charges (10 atoms, 448 k-points): 15 s on 16 vCPUs (AMD EPYC)."]}}